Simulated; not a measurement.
{"formula": "GdZnPO", "space_group": "R-3m", "property": "Bader charges", "method": {"name": "r²SCAN, with Bader's analysis of the density", "program": "our DFT code", "known_error": "In our tests on over 100 crystals, our DFT code's and VASP's mean charges of an element differed by 0.01 e in the median, and by about 0.3 e at most, in perchlorates, where our DFT code's match a calculation with all the electrons."}, "notes": ["A Bader charge is not an oxidation state: in a salt it's usually smaller, and in an alloy it also counts how the atoms share the space.", "Our own script averages the atoms' charges, and gives any maximum of the density on a bond between two like atoms of a non-metal or metalloid to those atoms.", "The remaining notes are on the crystal's structure and ground state.", "The gap in r²SCAN is typically 20 to 30% too narrow, by our tests.", "r²SCAN can choose the wrong magnetic order, or give one to a crystal that really has none."], "caution": "The crystal's structure or ground state is in some doubt; see the notes after the results.", "structure": {"cell": {"a": 3.91, "c": 30.517}, "sites": [["Gd", "6c", 0, 0, 0.1196], ["Zn", "6c", 0, 0, 0.3037], ["P", "6c", 0, 0, 0.387], ["O", "6c", 0, 0, 0.1946]], "relaxed_in": "r²SCAN", "starting_structure": "a calculated one from the Materials Project"}, "values": {"mean_charges_e": {"Gd": 2.03, "Zn": 0.65, "P": -1.29, "O": -1.39}, "mean_basin_volumes_Å3": {"Gd": 15.6, "Zn": 13.1, "P": 24.2, "O": 14.4}}, "ground_state": {"method": "r²SCAN", "program": "our DFT code", "energy_above_hull_meV_per_atom": 0, "magnetic_order": "antiferromagnetic"}, "notes_on_the_results": {"notes": ["The remaining notes are on the crystal's structure and ground state.", "Learned potentials relaxed some other structures of this formula and put them higher, and DFT didn't calculate them, so one may still be lower."]}, "run_times": {"this_property": ["Our DFT code, r²SCAN single point with Bader charges (16 atoms, 196 k-points, spin-polarised): 24 s on 16 vCPUs (AMD EPYC)."]}}